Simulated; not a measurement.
{"formula": "Pd3Au2In2", "space_group": "R-3m", "property": "band gap", "method": {"name": "HSE06, without phonons or spin–orbit coupling", "program": "dft", "known_error": "In our tests HSE06 closed several narrow gaps, of up to 0.3 eV, and an optical one of 0.75 eV. A zero can also be false where the real crystal has a lower symmetry."}, "structure": {"cell": {"a": 4.558, "c": 20.421}, "sites": [["Pd", "3a", 0, 0, 0], ["Pd", "6c", 0, 0, 0.2742], ["Au", "6c", 0, 0, 0.1363], ["In", "6c", 0, 0, 0.409]], "relaxed_in": "r²SCAN", "starting_structure": "a calculated one from the Alexandria database"}, "values": {"band_gap_eV": 0.0, "band_gap_with_spin_orbit_eV": null}, "ground_state": {"method": "r²SCAN", "program": "dft", "energy_above_hull_meV_per_atom": 67, "band_gap_eV": 0.0, "band_gap_with_spin_orbit_eV": 0.0, "magnetic_order": "none"}, "notes_on_the_results": {"notes": ["HSE06 with spin–orbit coupling wasn't run, since so plain a metal would have no gap with it either."]}, "run_times": {"this_property": ["HSE06 single point with band energies (7 atoms, 196 k-points, bands at 9 k-points): 30 s on 16 vCPUs (AMD EPYC)."]}}